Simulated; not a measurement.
{"formula": "U3Fe4Ge4", "space_group": "Immm", "property": "plasma frequency and Fermi velocity", "method": {"name": "r²SCAN", "program": "The DFT code and BoltzTraP2 26.3.1", "known_error": "In our tests on 28 metals, its plasma frequencies missed the measured ones by 13% in the median and were mostly too high, most of all in the magnets Fe and FeSn, at 1.7 and 2.6 times the measured."}, "notes": ["BoltzTraP2 interpolated the bands from 1193 irreducible k-points. The sums over the Fermi surface are at 300 K, without spin–orbit coupling. The plasma frequency is Drude's, unscreened. All electrons are taken to have one mean free path λ, which isn't calculated. Correlations that make electrons heavier are left out.", "In reality an actinide's 5f bands are much changed by spin–orbit coupling and by correlation, which are left out, so these figures are only a rough guide wherever those bands reach the Fermi level.", "These are the figures of the magnetic order that is given, and can change much with that order.", "The remaining notes are on the crystal's structure and ground state.", "r²SCAN puts the magnetic metals Cr, Fe and Co too low in energy beside many of their compounds, so one that has been made can seem unstable, most of all where that element is among its competing phases.", "A partly filled 5f shell has several states in r²SCAN, and a calculation can end in one that is up to 0.1 eV per atom above the lowest, with another gap and another ranking of the magnetic orders. In our tests, r²SCAN's volumes for metals with moments on uranium ran from 4% too small to 7% too large.", "DFT can miss strong correlation in the 5f bands of uranium, so the real states at the Fermi level may be quite different.", "r²SCAN can give a metal moments that are too large, or that the real one lacks, and can choose the wrong order."], "caution": "The crystal's structure or ground state is in some doubt; see the notes after the results.", "values": {"plasma_frequency_eV": 2.29, "rms_fermi_velocity_1e5_m_per_s": 2.02, "resistivity_times_mean_free_path_1e-16_ohm_m2": 23.1, "lowest_plasma_frequency_eV": 1.98, "highest_plasma_frequency_eV": 2.78, "resistivity_times_mean_free_path_along_best_axis_1e-16_ohm_m2": 18.3, "resistivity_times_mean_free_path_along_worst_axis_1e-16_ohm_m2": 28.4, "spin_polarisation_of_current_percent": 35}, "structure": {"cell": {"a": 4.266, "b": 6.52, "c": 13.974}, "sites": [["U", "2a", 0, 0, 0], ["U", "4j", 0.5, 0, 0.3643], ["Fe", "8l", 0, 0.3129, 0.3294], ["Ge", "4h", 0, 0.192, 0.5], ["Ge", "4i", 0, 0, 0.2146]], "relaxed_in": "r²SCAN", "starting_structure": "a calculated one from the Materials Project"}, "ground_state": {"method": "r²SCAN", "program": "dft", "energy_above_hull_meV_per_atom": 8, "magnetic_order": "ferrimagnetic"}, "notes_on_the_results": {"notes": ["The plasma frequency is 2.78 eV along a, 2.00 along c and 1.98 along b, with a root mean square of 2.29.", "The resistivity times λ is 18.3 × 10⁻¹⁶ Ω m² along a, 25.1 along c and 28.4 along b, with a harmonic mean of 23.1.", "The mean plasma frequency is 1.88 eV for the majority spin and 1.31 eV for the minority spin, which add in squares. In these sums the two spins have 0.18 and 0.68 states per eV and atom, with root-mean-square velocities of 3.61 and 1.30 × 10⁵ m/s. With one relaxation time, the current's spin polarisation is 35%, in favour of the majority spin.", "The remaining notes are on the crystal's structure and ground state.", "The ground state's moments on uranium are the spins alone, without the orbital moments that spin–orbit coupling brings. The real moments on uranium, and their order, may be quite different, and in many such metals they vanish."]}, "run_times": {"this_property": ["r²SCAN single point with band energies, 8 runs (11 atoms, 480 k-points, spin-polarised): from 78 s (bands at 77 k-points) to 3.2 min (bands at 188 k-points) on 16 vCPUs (AMD EPYC), summing to 18 min.", "BoltzTraP2, band interpolation and Boltzmann transport, 4 runs (11 atoms, 19 bands): from 6 s (77 irreducible k-points) to 11 s (1,193 irreducible k-points) on 4 vCPUs, summing to 32 s.", "Together these used 4.8 vCPU-hours."]}}